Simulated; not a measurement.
{"formula": "YGeSi", "space_group": "Cmcm", "property": "Bader charges", "method": {"name": "r²SCAN, with Bader's analysis of the density", "program": "our DFT code", "known_error": "In our tests on over 100 crystals, our DFT code's and VASP's mean charges of an element differed by 0.01 e in the median, and by about 0.3 e at most, in perchlorates, where our DFT code's match a calculation with all the electrons."}, "notes": ["A Bader charge is not an oxidation state: in a salt it's usually smaller, and in an alloy it also counts how the atoms share the space.", "Our own script averages the atoms' charges, and gives any maximum of the density on a bond between two like atoms of a non-metal or metalloid to those atoms.", "Electrons between the atoms, as in an electride, count as an atom's unless the density has a maximum there."], "structure": {"cell": {"a": 3.943, "b": 16.675, "c": 3.814}, "sites": [["Y", "4c", 0, 0.1053, 0.25], ["Ge", "4c", 0, 0.7453, 0.25], ["Si", "4c", 0, 0.4584, 0.25]], "relaxed_in": "r²SCAN", "starting_structure": "a calculated one from the Alexandria database"}, "values": {"mean_charges_e": {"Y": 1.63, "Ge": -0.63, "Si": -1.0}, "mean_basin_volumes_Å3": {"Y": 15.5, "Ge": 23.7, "Si": 23.4}}, "ground_state": {"method": "r²SCAN", "program": "our DFT code", "energy_above_hull_meV_per_atom": 68, "magnetic_order": "none"}, "run_times": {"this_property": ["Our DFT code, r²SCAN single point with Bader charges (6 atoms, 720 k-points): 15 s on 4 vCPUs (AMD EPYC)."]}}